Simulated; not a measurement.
{"formula": "Sn4As3", "space_group": "R-3m", "property": "the optical frequencies, with the atoms that move in each", "method": {"name": "lattice dynamics at Γ, starting from the crystal as relaxed in vdW-DF3-opt2", "program": "VASP 6.6.1", "run_in": "vdW-DF3-opt2", "as_run": ["VASP calculated the vibrations at Γ from displacements in vdW-DF3-opt2, for the relaxed crystal."], "in_general": "The harmonic frequencies at the zone centre of the primitive cell are calculated in the ground state's own method and magnetic order, for a metal or an insulator. They leave out the longitudinal shift, anharmonicity and the rest of the zone, so they can't show that a crystal is stable. Against 15 or more crystals' measurements, r²SCAN's and HSE06's highest frequency was typically 2 or 3% off, more if soft. Our DFT code gives the force constants, or VASP the forces on displaced atoms, from which our own scripts take them. The scripts impose the crystal's symmetry and the acoustic sum rule, and find the modes."}, "notes": ["VASP calculated the vibrations at Γ from displacements in vdW-DF3-opt2, for the relaxed crystal."], "values": {"lowest_optical_vibration_at_Γ_in_cm⁻¹": 48, "highest_vibration_at_Γ_without_the_longitudinal_shift_in_cm⁻¹": 164}, "structure": {"cell": {"a": 4.123, "c": 36.382}, "sites": [["Sn", "6c", 0, 0, 0.1355], ["Sn", "6c", 0, 0, 0.2889], ["As", "3a", 0, 0, 0], ["As", "6c", 0, 0, 0.4296]], "relaxed_in": "vdW-DF3-opt2", "starting_structure": "a calculated one from the Materials Project"}, "notes_on_the_results": {"notes": ["Optical vibrations at Γ in cm⁻¹, each with the element that has the largest share of its kinetic energy: 48 (×2, 79% Sn), 54 (×2, 73% Sn), 72 (72% Sn), 79 (64% Sn), 83 (×2, 92% Sn), 111 (×2, 75% As), 112 (74% As), 129 (82% Sn), 138 (×2, 66% As), 150 (×2, 72% As), 154 (54% Sn), 164 (66% As).", "Each element's frequency in cm⁻¹, if one of its atoms moved in every primitive cell, all in step, with the other atoms held, as a root mean square over sites and directions: Sn 91 and As 117. The root mean square of all the frequencies at Γ, with the three acoustic ones as zero, is 103 cm⁻¹."]}, "run_times": {"this_calculation": ["VASP, vdW-DF3-opt2 forces in one displaced cell for Γ phonons, 7 runs (7 atoms, 675 k-points): 5.3 to 7.3 min each on 16 vCPUs, summing to 43 min."]}}